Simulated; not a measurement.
{"formula": "CoCrO4", "space_group": "Pnma", "property": "electric field gradients and quadrupole couplings", "method": {"name": "r²SCAN+U (U = 2.3 eV on Co and 1 eV on Cr)", "program": "dft", "known_error": "In our tests on 74 crystals, none a known magnet or with a U, 83 quadrupole couplings lay typically 10% from the measured ones, but small ones can be far off, and in four salts with nearly degenerate d orbitals Fe's Mössbauer splittings were mostly 1.6 to 3 times too large."}, "notes": ["The gradients are for atoms at rest. Vzz is the tensor's principal value of largest size. A coupling is the size of eQVzz/h, for the isotope's tabulated quadrupole moment Q (Stone, IAEA, INDC(NDS)-0833, 2021). A site's number counts its element's sites in the structure's order.", "The gradients are those of the magnetic state, whose order, uneven filling of the orbitals or slight distortion can give a site a gradient or an asymmetry that the structure's symmetry forbids. Where it makes a site's atoms differ, the largest is given. An NQR line leaves out the hyperfine field of that order, which would split it.", "The remaining notes are on the crystal's structure and ground state.", "In our tests on oxides, the gap in r²SCAN with a U missed measured ones by 0.5 eV on average, and was about as often too wide as too narrow.", "r²SCAN+U can choose the wrong magnetic order, or give one to a crystal that really has none."], "caution": "The crystal's structure or ground state is in some doubt; see the notes after the results.", "values": {"sites": {"Co": {"Vzz_1e21_V_per_m2": 9.9, "asymmetry": 0.56, "Vzz_axis": "at 72° to its shortest bond (to O)", "isotope": "59Co", "quadrupole_coupling_size_MHz": 101, "highest_NQR_line_MHz": 20.8}, "Cr": {"Vzz_1e21_V_per_m2": -2.58, "asymmetry": 0.13, "isotope": "53Cr", "quadrupole_coupling_size_MHz": 9.35, "highest_NQR_line_MHz": 4.69}, "O1": {"Vzz_1e21_V_per_m2": 4.27, "asymmetry": 0.03, "isotope": "17O", "quadrupole_coupling_size_MHz": 2.65, "highest_NQR_line_MHz": 0.793}, "O2": {"Vzz_1e21_V_per_m2": 3.48, "asymmetry": 0.19, "isotope": "17O", "quadrupole_coupling_size_MHz": 2.15, "highest_NQR_line_MHz": 0.641}, "O3": {"Vzz_1e21_V_per_m2": -4.82, "asymmetry": 0.57, "isotope": "17O", "quadrupole_coupling_size_MHz": 2.98, "highest_NQR_line_MHz": 0.848}}}, "structure": {"cell": {"a": 10.203, "b": 5.98, "c": 4.904}, "sites": [["Co", "4c", 0.2227, 0.25, 0.0653], ["Cr", "4c", 0.4088, 0.25, 0.6271], ["O", "4c", 0.0668, 0.25, 0.8202], ["O", "4c", 0.384, 0.25, 0.3023], ["O", "8d", 0.1651, 0.5297, 0.2697]], "relaxed_in": "r²SCAN+U (U = 2.3 eV on Co and 1 eV on Cr)", "starting_structure": "a calculated one from the Materials Project"}, "ground_state": {"method": "r²SCAN+U", "program": "dft", "energy_above_hull_meV_per_atom": 63, "magnetic_order": "antiferromagnetic"}, "notes_on_the_results": {"notes": ["By Löwdin's projections, Co's d orbitals hold 7.18 electrons, and dxy + dx²−y² − (dxz + dyz)/2 − dz² is +0.25, with z along the axis of Vzz. These counts move charge from anions to cations, so they compare only between sites with like neighbours, and to about 0.03 electron. A positive imbalance makes Vzz more positive, but uneven p orbitals, which aren't counted, often outweigh it.", "The remaining notes are on the crystal's structure and ground state.", "The crystal lies 63 meV per atom above another structure of this formula, a measured one (COD 1008104) in space group Cmcm.", "The electrons with a U may settle in several states, and this is the lowest that a search found in this cell."]}, "run_times": {"this_property": ["r²SCAN+U single point with electric field gradients (24 atoms, 140 k-points, spin-polarised): 49 s on 16 vCPUs (AMD EPYC).", "r²SCAN+U single point (24 atoms, 140 k-points, spin-polarised): 54 s on 16 vCPUs (AMD EPYC).", "Together these used 27 vCPU-minutes."]}}